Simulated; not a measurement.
{"material": "Fm-3m Ni(111) on P-3m1 Sb₂Te(0001)", "family": "joints between two conductors", "design": {"substrate": "Sb2Te", "film": "Ni", "fit": 1}, "method": "One abrupt interface between two stoichiometric slabs in vacuum, at 0 K, with the film strained to the substrate. Indices are on the axes of each space group's standard setting. Each crystal was relaxed beforehand in r²SCAN+rVV10 in VASP. The learned potential PET-MAD ranked its faces and endings, and with D3 chose the arrangement, and but for magnetic metals and some other magnets set the film's thinning and inner displacements and each slab's far face, which DFT holds as they are. r²SCAN+rVV10 in our DFT code (PAW, 480 eV, dipole correction) relaxed up to 6 Å on each side of the interface, and the same atoms of each slab alone, for up to three pairs of endings. The values are those of the pair with the highest work of separation less the cost of its two cuts, which is the potential's less what the bare slabs gain in DFT.", "check_against_measurements": {"summary": "The works were compared with published values for 30 pairs. The 6 pairs of solid elements, whose values rest on estimated surface energies, were 0.27 J/m² off (root mean square), but the 24 of a metal on a carbide, nitride or boride, mostly measured as liquid drops and then raised by 28% (the median by which the solid metals' calculated surface energies exceed their liquids' measured surface tensions), were 1.3 J/m² too high on average, and their differences hardly beat predicting none (1.15 against 1.26 J/m²). The work functions of 41 faces, nearly all of elements, were 0.31 eV off, and 0.11 eV too low on average. Works between other compounds, and the distance, are unchecked. About a fifth of the library was added after this comparison: most of its magnets, ordered alloys and semimetals, every crystal of over 24 atoms, and those with Pr, Nd or a noble gas.", "properties": {"work of separation": {"bar": "missed, with an error in a change of 1.18 J/m², against a bar of 0.45 and 1.44 for predicting no change", "least_change_taken_as_resolved": "1.45 J/m²"}, "contact potential": {"bar": "missed, with an error in a change of 0.41 eV, against a bar of 0.30 and 0.82 for predicting no change", "least_change_taken_as_resolved": "0.45 eV"}}}, "warnings": ["Nothing tests how far the two crystals would react in time, or whether this interface could be grown. Other faces, endings or oxygen contents can give very different values."], "caution": "Some of these results are doubtful; see the notes after them.", "substrate": {"formula": "Sb2Te", "space_group": "P-3m1", "lattice_lengths_A": [4.316, 4.316, 17.768], "face": "(0001)", "cells_in_the_ending": 1, "outer_planes_before_relaxing": "Sb, Sb at 1.5 Å", "on_the_relaxed_bare_face": "each element's outermost atom lies at a depth of 0.0 Å for Sb and 7.9 Å for Te", "bare_work_function_eV": 4.34}, "film": {"formula": "Ni", "space_group": "Fm-3m", "lattice_lengths_A": [3.469, 3.469, 3.469], "face": "(111)", "cells_in_the_ending": 1, "outer_planes_before_relaxing": "Ni, Ni at 2.0 Å", "note": "The lattice lengths are the unstrained crystal's, and the bare levels the strained film's.", "bare_work_function_eV": 4.9}, "fit": "3 cells of Ni(111) on 1 of Sb₂Te(0001), with [11-2] along [11-20], in 16.1 Å² and 27 atoms; the film is strained by +1.6% and +1.6% in the plane and −1.7% along its normal", "values": {"work_of_separation_J_per_m2": 1.8, "shortest_distance_across_A": 2.55, "contact_potential_eV": 0.56}, "standard_errors": {"contact_potential_eV": 0.07}, "definitions": {"work_of_separation_J_per_m2": "The energy to part the interface into two relaxed slabs, with the film still strained.", "shortest_distance_across_A": "The shortest distance between an atom of the substrate and one of the film.", "contact_potential_eV": "The film's work function less the substrate's, on the bare faces that join.", "standard_errors": "Rough allowances for tied endings, a field in a slab, charge in r²SCAN's bands or a semimetal's gap on the k-mesh. They aren't statistical, and leave out the method's own error."}, "search": ["the learned potential PET-MAD, with D3's dispersion, relaxed 32 placings of 2 pairs of endings, and has a work of separation of 2.31 J/m² for this one", "Sb₂Te ends, before relaxing and in one cell of its face, in Sb, Sb at 1.5 Å", "in the search, ferromagnetic Ni kept its bulk's structure throughout"], "other_endings": ["in the same DFT with Sb₂Te ending in Te, Sb at 1.7 Å, which ranks 0.26 J/m² behind: contact potential +0.49 eV and work of separation 1.55 J/m², with a bare work function of 4.41 eV for Sb₂Te and Ni–Te nearest across (its joined cell's furthest atom, of Te, moved 0.10 Å)"], "bonding": "shortest distance across 2.55 Å (Ni–Sb, the film's atom first); contacts within 1.17 times their covalent radii and 0.7 Å of both atoms' shortest: Ni–Sb 18.6 per nm² at 2.55–2.57 Å", "structure": {"cell_A": [[4.316, 0.0, 0.0], [-2.158, 3.738, 0.0], [0.0, 0.0, 40.32]], "symbols": "Te Sb Te Sb Te Sb Sb Sb Sb Ni Ni Ni Ni Ni Ni Ni Ni Ni Ni Ni Ni Ni Ni Ni Ni Ni Ni", "substrate_atoms": 9, "positions_from_the_learned_potential_A": [[0.0, 2.49, 6.68], [2.16, 1.25, 8.36], [0.0, 0.0, 10.32], [0.0, 2.49, 12.24], [2.16, 1.25, 13.93], [0.0, 0.0, 16.49], [0.0, 2.49, 18.03], [2.16, 1.24, 20.13], [2.15, 3.73, 21.73], [-0.73, 3.73, 33.64], [-0.01, 2.49, 31.67], [0.71, 3.73, 29.7], [-0.73, 3.73, 27.73], [-0.01, 2.49, 25.76], [0.71, 3.73, 23.8], [3.59, 1.24, 33.64], [2.15, 3.73, 31.67], [0.71, 1.24, 29.7], [3.59, 1.24, 27.73], [2.15, 3.73, 25.76], [0.71, 1.24, 23.8], [1.43, 2.49, 33.64], [2.15, 1.24, 31.67], [2.87, 2.49, 29.7], [1.43, 2.49, 27.73], [2.15, 1.24, 25.76], [2.87, 2.49, 23.8]], "relaxed_positions_A": [[0.0, 2.49, 6.68], [2.16, 1.25, 8.36], [0.0, 0.0, 10.32], [0.0, 2.49, 12.24], [2.16, 1.25, 13.93], [0.0, 0.0, 16.49], [0.01, 2.49, 18.03], [2.16, 1.23, 20.13], [2.17, 3.72, 21.71], [-0.72, 3.74, 33.68], [-0.0, 2.5, 31.71], [0.72, 3.74, 29.75], [-0.72, 3.74, 27.76], [-0.01, 2.48, 25.78], [0.7, 3.72, 23.82], [3.6, 1.25, 33.68], [2.16, 3.74, 31.71], [0.72, 1.25, 29.75], [3.59, 1.25, 27.76], [2.15, 3.73, 25.79], [0.71, 1.25, 23.82], [1.44, 2.5, 33.68], [2.16, 1.25, 31.71], [2.88, 2.5, 29.75], [1.43, 2.49, 27.76], [2.15, 1.24, 25.78], [2.88, 2.47, 23.82]], "largest_force_eV_per_A": 0.019}, "notes_on_the_results": {"warnings": ["Sb₂Te has few states at its Fermi level, which its faces, strain or doping can therefore move, and it's calculated without spin–orbit coupling. On this k-mesh its slab shows a gap of 0.13 eV, within which that level is unsure, and the standard errors allow half of it."]}, "run_times": ["structure search with the learned potential PET-MAD and D3 (27 atoms): 86 s on 16 vCPUs (AMD EPYC).", "r²SCAN+rVV10 relaxation of a slab in our DFT code, 5 runs (9 to 27 atoms): 18 to 207 s each on 16 vCPUs (AMD EPYC).", "r²SCAN+rVV10 single point of a slab in our DFT code, 2 runs (27 atoms): 4,359 to 11,845 s each on 16 vCPUs (AMD EPYC, Intel Xeon).", "r²SCAN+rVV10 single point of a slab in our DFT code, 3 runs (9 to 18 atoms): 25 to 90 s each on 16 vCPUs (AMD EPYC)."]}